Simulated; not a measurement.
{"formula": "MgPdAu2", "space_group": "P4/mmm", "property": "band gap", "method": {"name": "HSE06, without phonons or spin–orbit coupling", "program": "dft", "known_error": "In our tests HSE06 closed several narrow gaps, of up to 0.3 eV, and an optical one of 0.75 eV. A zero can also be false where the real crystal has a lower symmetry."}, "values": {"band_gap_eV": 0.0, "band_gap_with_spin_orbit_eV": null}, "structure": {"cell": {"a": 4.019, "c": 4.051}, "sites": [["Mg", "1a", 0, 0, 0], ["Pd", "1c", 0.5, 0.5, 0], ["Au", "2e", 0, 0.5, 0.5]], "relaxed_in": "r²SCAN", "starting_structure": "a calculated one from the Alexandria database"}, "ground_state": {"method": "r²SCAN", "program": "dft", "energy_above_hull_meV_per_atom": 0, "band_gap_eV": 0.0, "band_gap_with_spin_orbit_eV": 0.0, "magnetic_order": "none"}, "notes_on_the_results": {"notes": ["HSE06 with spin–orbit coupling wasn't run, since so plain a metal would have no gap with it either."]}, "run_times": {"this_property": ["HSE06 single point with band energies (4 atoms, 250 k-points, bands at 4 k-points): 47 s on 16 vCPUs (AMD EPYC)."]}}